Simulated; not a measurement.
{"formula": "ZnMo2O7", "space_group": "P2_1", "property": "Pockels effect", "method": {"name": "r²SCAN perturbation theory for χ⁽²⁾, the Raman tensors, the Born charges and the vibrations at Γ, in a clamped cell at 0 K and at low optical frequency", "program": "The DFT code, with our own scripts for combining those by Veithen, Gonze and Ghosez's formula", "known_error": "In our tests on ten bulk crystals with gaps over 1.5 eV in r²SCAN, a main entry was typically 16% from the measured one and 0.6 to 1.3 times it, but three or four times off against films of AlN and GaN, and other entries were rougher."}, "notes": ["r is in Voigt's notation, with x along a, y along b and z normal to both. Symmetry gives the entries that aren't listed, and all change sign in the inverted crystal.", "Each largest value is over all polarisations of the light and directions of the field. The field's sense, which isn't given, is the one that makes r positive, and its parts' signs follow that.", "A field E changes the refractive index n by −n³rE/2.", "The electrons' and the ions' parts are given for the six largest entries only.", "r²SCAN can make the gap of an oxide of Zn far too narrow and the electrons' response too large, as in our tests it made ZnO's d₃₃ three times what Zu et al. (arXiv:2304.14532) measured.", "The remaining notes are on the crystal's structure and ground state.", "In a wide-gap oxide of Ti, V, Nb, Ta, Mo or W, the gap in r²SCAN is typically 0 to 15% below the measured edge of absorption, by our tests."], "caution": "Some of these results are doubtful; see the notes after them.", "structure": {"cell": {"a": 5.303, "b": 8.843, "c": 7.757, "beta": 84.76}, "sites": [["Zn", "2a", 0.148, 0, 0.3988], ["Mo", "2a", 0.3249, 0.4749, 0.8893], ["Mo", "2a", 0.3853, 0.6155, 0.3385], ["O", "2a", 0.0248, 0.5058, 0.8195], ["O", "2a", 0.1965, 0.4894, 0.4658], ["O", "2a", 0.2543, 0.7882, 0.409], ["O", "2a", 0.3099, 0.0889, 0.5983], ["O", "2a", 0.4023, 0.2853, 0.8654], ["O", "2a", 0.3266, 0.5333, 0.1191], ["O", "2a", 0.4558, 0.0772, 0.244]], "relaxed_in": "r²SCAN", "starting_structure": "a calculated one from the Alexandria database"}, "values": {"largest_r_pm_per_V": 10.8, "largest_n3r_pm_per_V": 55.5, "largest_n3r_over_the_permittivity_along_the_field_pm_per_V": 6.69, "of_the_largest_r": {"light_polarised": "along b", "field": "along b", "electrons_part_pm_per_V": 1.06, "ions_part_pm_per_V": 9.78, "clamped_permittivity_along_the_field": 8.3, "vibrations_that_give_most": [{"frequency_cm-1": 50, "part_pm_per_V": 4.37, "kinetic_energy": "46% on Mo, 31% on O and 23% on Zn"}, {"frequency_cm-1": 76, "part_pm_per_V": 3.03, "kinetic_energy": "48% on O, 40% on Mo and 12% on Zn"}]}, "r_pm_per_V": {"r22": -10.8, "r52": 2.83, "r12": -2.2, "r61": -1.43, "r32": -1.06, "r43": -0.96, "r41": 0.84, "r63": 0.57}, "electrons_parts_pm_per_V": {"r22": -1.06, "r52": 0.26, "r12": -0.03, "r61": -0.02, "r32": 0.19, "r43": 0.22}, "ions_parts_pm_per_V": {"r22": -9.78, "r52": 2.57, "r12": -2.17, "r61": -1.41, "r32": -1.25, "r43": -1.18}, "refractive_indices_for_light_polarised": {"along b": 1.724, "at θ = 77° from z and φ = 180° from x": 1.751, "at θ = 13° from z and φ = 0° from x": 1.828}}, "ground_state": {"method": "r²SCAN", "program": "dft", "energy_above_hull_meV_per_atom": 52, "magnetic_order": "none"}, "notes_on_the_results": {"notes": ["The electrons' response keeps r²SCAN's own gap, which is about 3.8 eV on its k-mesh, though a mesh can miss the band edges. The cell is clamped, as above its acoustic resonances, so the part that a piezoelectric strain adds is left out.", "An error of 0.06 eV/Å² in the force constants could change the largest r by up to about 1.53 pm/V.", "The product n³r is largest for about the same light and field as r.", "The ratio of n³r to the clamped permittivity along the field is largest for about the same light and field as r.", "The remaining notes are on the crystal's structure and ground state.", "The crystal's relaxation moved far from the starting structure."]}, "run_times": {"this_property": ["r²SCAN DFPT Raman tensors and χ⁽²⁾ with their ground state (20 atoms, 12 k-points, 36-point k-mesh for the density and further k-points of its own for the field's response): 1.7 min on 16 vCPUs (AMD EPYC).", "r²SCAN DFPT Γ-point phonons, permittivity and Born charges with their ground state (20 atoms, 36 k-points, further k-points of its own for the field's response): 78 s on 16 vCPUs (AMD EPYC).", "Together these used 48 vCPU-minutes."]}}